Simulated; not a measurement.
{"formula": "La(CN2)F", "space_group": "P2_1/m", "property": "dielectric response", "method": {"name": "r²SCAN perturbation theory, at 0 K", "program": "dft", "known_error": "In our tests against measurements, in r²SCAN, electronic permittivities of main-group and closed-shell compounds were typically 4% too high (65 crystals), and static ones under 20 were 4% off (85, mostly measured at room temperature)."}, "notes": ["The indices and the reflectance, at normal incidence, hold well below the gap and above the vibrations, and the polarisability is by Clausius and Mossotti's relation. A single permittivity is a mean over directions, and the single index and the reflectance follow from the mean electronic permittivity. The principal indices are listed lowest first, and the birefringence is their spread.", "Tensors have x along a and y in the plane of a and b, and a Born tensor is that of the atom at its site's listed position, with a row for each direction of the field. An element's sites are numbered in the structure's order.", "The listed frequencies are harmonic, at Γ and transverse, with each degenerate set given once. Stability away from Γ wasn't calculated.", "The remaining notes are on the crystal's structure and ground state.", "The gap in r²SCAN is typically 20 to 30% too narrow, by our tests."], "caution": "Some of these results are doubtful; see the notes after them.", "structure": {"cell": {"a": 5.4, "b": 3.984, "c": 6.476, "beta": 104.59}, "sites": [["La", "2e", 0.1846, 0.25, 0.2976], ["C", "2e", 0.3377, 0.25, 0.8173], ["N", "2e", 0.1526, 0.25, 0.8951], ["N", "2e", 0.5126, 0.25, 0.7278], ["F", "2e", 0.84, 0.25, 0.4739]], "relaxed_in": "r²SCAN", "starting_structure": "a calculated one from the Alexandria database"}, "values": {"static_permittivity": 13.3, "electronic_permittivity": 4.02, "ionic_permittivity": 9.3, "refractive_index": 2.01, "principal_refractive_indices": [1.823, 1.844, 2.311], "birefringence": 0.488, "reflectance_below_the_gap": 0.112, "electronic_polarisability_Å3_per_formula_unit": 8.07, "static_permittivity_tensor": [[14.8, 0, -1.6], [0, 12.9, 0], [-1.6, 0, 12.3]], "electronic_permittivity_tensor": [[4.92, 0, -0.82], [0, 3.4, 0], [-0.82, 0, 3.74]], "born_charges_e": [{"site": "La", "mean": 4.32, "tensor": [[4.47, 0, -0.65], [0, 4.29, 0], [-0.6, 0, 4.19]]}, {"site": "C", "mean": 1.69, "tensor": [[4.2, 0, -2.07], [0, -0.07, 0], [-2.04, 0, 0.94]]}, {"site": "N1", "mean": -2.25, "tensor": [[-3.54, 0, 0.91], [0, -1.19, 0], [1.15, 0, -2.01]]}, {"site": "N2", "mean": -2.28, "tensor": [[-3.68, 0, 1.34], [0, -1.46, 0], [1.04, 0, -1.72]]}, {"site": "F", "mean": -1.48, "tensor": [[-1.46, 0, 0.47], [0, -1.56, 0], [0.45, 0, -1.41]]}], "infrared_active_frequencies_cm-1": [163, 168, 220, 233, 263, 279, 297, 414, 665, 677, 1315, 2038], "permittivity_that_each_adds": [2.26, 2.57, 2.53, 0.85, 0.24, 0.49, 0.01, 0.02, 0.04, 0.04, 0.0, 0.26], "other_optical_frequencies_cm-1": [103, 109, 154, 178, 206, 218, 244, 267, 327, 336, 354, 673, 692, 1320, 2027], "highest_polar_longitudinal_frequency_cm-1": 2182}, "ground_state": {"method": "r²SCAN", "program": "dft", "energy_above_hull_meV_per_atom": 0, "magnetic_order": "none"}, "notes_on_the_results": {"notes": ["The k-mesh may be coarse for the vibrations. It wasn't refined further, since a small error in their forces would change the static permittivity by under 4%.", "Of the 9.30 that the ions add to the mean permittivity, 2.57 comes from the vibration at 168 cm⁻¹ (kinetic energy 40% N, 28% La, 18% F and 14% C), 2.53 from that at 220 cm⁻¹ (57% N, 22% La and 16% C) and 2.26 from that at 163 cm⁻¹ (61% N, 20% La and 19% C). The polar vibrations' mean frequency, weighted by what each adds and taken over inverse squares, is 192 cm⁻¹.", "The lowest optical vibration's kinetic energy is 97% La, and the highest one's 73% C and 27% N.", "The structure's symmetry forbids piezoelectricity."]}, "run_times": {"this_property": ["r²SCAN DFPT Γ-point phonons, permittivity and Born charges with their ground state (10 atoms, 72 k-points, further k-points of its own for the field's response): 17 s on 16 vCPUs (Intel Xeon)."]}}